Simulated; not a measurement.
{"formula": "La6Co13Sn", "space_group": "I4/mcm", "property": "orbital make-up of the electronic states", "method": {"name": "r²SCAN, with Löwdin's projections of the states", "program": "our DFT code", "known_error": "In our tests on 61 crystals, our DFT code and VASP agreed within 0.05 eV on a centre and 1 point on a share nine times in ten, but another choice of orbitals often changes a share by 10 to 60% of itself, and typically moves a centre by 0.1 eV, or by 0.3 for an early metal's d and 0.7 for a metal's p."}, "notes": ["Our DFT code projects the states on free atoms' orbitals, made orthogonal by Löwdin's method, and our own script averages over energy, so counts and shares are approximate.", "A shell's centre is the mean energy of the middle 80% of its filled states, over all its element's atoms, and its marks are the means around their 10% and 90% points. Its count includes its share of the bonds, so a formally empty shell has one too.", "Energies are from the Fermi level, and states are counted down to −12 eV, or −17 for La 5d, Sn 5s and Sn 5p. A shell may have gaps between its marks, so its centre is a mean and needn't be a level. Weight in a distant band can pull a mark far out, and the centre too.", "Densities of states are of both spins, and are converged to about 5%, except beside narrow peaks and in dips. Those at the Fermi level are averaged over about 0.1 eV, so beside a steep edge they take in its tail.", "The rest of the states lies in shells that aren't named, such as most elements' outer s, or in no orbital, as between the atoms. Most metals' empty p shells aren't projected on, so their neighbours' counts and shares take in part of that weight.", "The d shell of La is wide enough to take in part of the neighbours' states, so its weight in the filled states and at the Fermi level can be too high.", "The f shell of La is empty in the free atom, so its count is mixed in from other states, and its weight in the filled states and at the Fermi level depends much on the projection.", "These states are calculated without spin–orbit coupling, which would split Sn 5p.", "The remaining notes are on the crystal's structure and ground state.", "r²SCAN puts the magnetic metals Cr, Fe and Co too low in energy beside many of their compounds, so one that has been made can seem unstable, most of all where that element is among its competing phases.", "r²SCAN can give a metal moments that are too large, or that the real one lacks, and can choose the wrong order."], "values": {"filled_shells": {"La 5d": {"electrons_per_atom": 2.4, "centre_eV": -1.7, "lower_mark_eV": -4.6, "upper_mark_eV": -0.4}, "La 4f": {"electrons_per_atom": 0.2, "centre_eV": -1.27, "lower_mark_eV": -3.4, "upper_mark_eV": -0.3}, "Co 3d": {"electrons_per_atom": 7.7, "centre_eV": -2.67, "lower_mark_eV": -4.6, "upper_mark_eV": -0.8}, "Sn 5s": {"electrons_per_atom": 1.3, "centre_eV": -7.15, "lower_mark_eV": -7.3, "upper_mark_eV": -6.1}, "Sn 5p": {"electrons_per_atom": 3.0, "centre_eV": -1.72, "lower_mark_eV": -2.7, "upper_mark_eV": -0.7}}, "states_at_the_fermi_level_per_eV_per_atom": 0.62, "mean_states_per_eV_per_atom_in_ranges_from_the_fermi_level": {"−1.5 to 0 eV": 1.02, "−0.3 to 0 eV": 0.85, "0 to 0.3 eV": 0.88, "0 to 1.5 eV": 1.21}, "shares_at_the_fermi_level_percent": {"Co 3d": 61, "La 5d": 23, "La 4f": 3, "Sn 5p": 2, "the rest": 12}, "states_at_the_fermi_level_per_eV_per_atom_of_its_element": {"La 5d": 0.47, "La 4f": 0.052, "Co 3d": 0.58, "Sn 5s": 0.013, "Sn 5p": 0.19}}, "structure": {"cell": {"a": 7.942, "c": 24.147}, "sites": [["La", "8f", 0, 0, 0.1031], ["La", "16l", 0.1572, 0.6572, 0.1831], ["Co", "4d", 0, 0.5, 0], ["Co", "16k", 0.0641, 0.2094, 0], ["Co", "16l", 0.1122, 0.6122, 0.4143], ["Co", "16l", 0.1792, 0.6792, 0.0546], ["Sn", "4a", 0, 0, 0.25]], "relaxed_in": "r²SCAN", "starting_structure": "a calculated one from the Materials Project"}, "ground_state": {"method": "r²SCAN", "program": "our DFT code", "energy_above_hull_meV_per_atom": 11, "magnetic_order": "ferromagnetic"}, "notes_on_the_results": {"notes": ["Within 1.5 eV of the Fermi level the density of states, per eV and atom and averaged over about 0.1 eV, is highest (1.49) at +1.15 eV. Within 1.5 eV of the Fermi level it is lowest (0.62) at the Fermi level."]}, "run_times": {"this_property": ["Our DFT code, r²SCAN single point with density of states (40 atoms, 5×5×5 k-mesh, 9×9×9 k-mesh for the density of states, spin-polarised): 11 min on 16 vCPUs (AMD EPYC)."]}}